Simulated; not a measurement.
{"formula": "Sc5In2Bi", "space_group": "I4/mcm", "property": "plasma frequency and Fermi velocity", "method": {"name": "r²SCAN", "program": "The DFT code and BoltzTraP2 26.3.1", "known_error": "In our tests on 28 metals, its plasma frequencies missed the measured ones by 13% in the median and were mostly too high, most of all in the magnets Fe and FeSn, at 1.7 and 2.6 times the measured."}, "notes": ["BoltzTraP2 interpolated the bands from 936 irreducible k-points. The sums over the Fermi surface are at 300 K, without spin–orbit coupling. The plasma frequency is Drude's, unscreened. All electrons are taken to have one mean free path λ, which isn't calculated. Correlations that make electrons heavier are left out."], "caution": "The crystal's structure or ground state is in some doubt; see the notes after the results.", "structure": {"cell": {"a": 7.917, "c": 12.168}, "sites": [["Sc", "4c", 0, 0, 0], ["Sc", "16l", 0.1506, 0.6506, 0.1513], ["In", "8h", 0.3518, 0.8518, 0], ["Bi", "4a", 0, 0, 0.25]], "relaxed_in": "r²SCAN", "starting_structure": "a calculated one from the Alexandria database"}, "values": {"plasma_frequency_eV": 2.02, "rms_fermi_velocity_1e5_m_per_s": 2.4, "resistivity_times_mean_free_path_1e-16_ohm_m2": 30.8, "lowest_plasma_frequency_eV": 1.98, "highest_plasma_frequency_eV": 2.04, "resistivity_times_mean_free_path_along_best_axis_1e-16_ohm_m2": 30.8, "resistivity_times_mean_free_path_along_worst_axis_1e-16_ohm_m2": 30.8}, "ground_state": {"method": "r²SCAN", "program": "dft", "energy_above_hull_meV_per_atom": 61, "magnetic_order": "none"}, "notes_on_the_results": {"notes": ["The plasma frequency is 2.04 eV in the ab plane and 1.98 along c, with a root mean square of 2.02. On their own k-mesh, these sums have 0.64 states per eV and atom at the Fermi level.", "The remaining notes are on the crystal's structure and ground state.", "Started from a learned potential's guess instead, DFT relaxes the crystal into another form, with space group I4/mcm and 23.95 Å³ per atom, which is 6 meV per atom lower, and which the energy above the hull doesn't count."]}, "run_times": {"this_property": ["r²SCAN single point with band energies, 9 runs (16 atoms, 5×5×5 k-mesh): from 10 s (bands at 27 k-points) to 77 s (bands at 936 k-points) on 16 vCPUs, summing to 4.9 min.", "BoltzTraP2, band interpolation and Boltzmann transport, 5 runs (16 atoms, 9 bands): from 3 s (27 irreducible k-points) to 9 s (936 irreducible k-points) on 4 vCPUs (AMD EPYC), summing to 21 s.", "Together these used 80 vCPU-minutes."]}}